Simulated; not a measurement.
{"fragment": "AlBrI", "formula": "AlBrI", "face": "D0₂₃-ZrAl₃(110)", "about": "Part of a network of reactions for the thermal atomic layer deposition of ZrAl3 on itself. The slab was cut from the crystal at rev-vdW-DF2's lattice (a = 4.007, c = 17.296 Å), and is 8.6 Å thick, with its lowest 57% of atoms held and Al outermost. In rev-vdW-DF2 it had the lowest surface energy of 26 endings of 5 low-index faces that aren't polar, each in its smallest cell, at chemical potentials midway between those of the film's equilibria with its two neighbouring solids. In rev-vdW-DF2's tests of this slab with Cl, CO and an adatom, a finer k-mesh than the energies' moved an energy of adsorption by up to 0.03 eV (1.9%), a wider cell (where the site was the same) by 0.01 eV (0.7%), and more held layers by 0.05 eV (3.6%), where the percentages are of those energies' mean size. The film is taken to be this form of the crystal, though it may grow in another, or be amorphous.", "method": "Plane-wave PAW DFT. rev-vdW-DF2 made the structures and vibrations, from starts that learned potentials proposed, and r²SCAN+rVV10, optB88-vdW and RPBE are single points on those structures. optB88-vdW is close kin to rev-vdW-DF2, so their agreement shows little, and RPBE has no dispersion, so it binds large fragments too weakly. A star marks what is adsorbed. Each fragment is alone in its cell on a clean face, where a film that grows is crowded and rough. Energies are electronic, with no zero-point energy unless they say so. The slab is Al66Zr18, with its lowest 48 atoms held, in a cell of 1.47 nm² by 25 Å, with a dipole correction. Its k-mesh is 2×2 shifted for structures and 3×3 shifted for energies, which are extrapolated from a Gaussian smearing of 0.2 eV. Each energy had a search for lower electronic states. rev-vdW-DF2's also tested for a magnet, and the other methods have spin only where it found one. Free molecules and solids were relaxed in rev-vdW-DF2 too, in cells and meshes of their own, and each method has one cutoff for them and the slab. Atoms count as bonded within 1.22 times the sum of their covalent radii plus 0.1 Å, and hollows of different stacking aren't told apart. Wavenumbers are with the slab held still, so by the reduced mass the stretch of a bond to one of its atoms is too low, by up to about half where that atom is much the lighter.", "search": "The learned potential PET-MAD relaxed 112 starts, which were made by docking it at random sites. It then tried 64 changes to the lowest. Another learned potential relaxed 144 more starts. DFT relaxed 2 of the proposed structures.", "known_errors": ["Against 9 binding energies of H, O and small molecules on Ru, Rh and Ir, derived from measurements, the mean absolute error was 0.33 eV (29% of the mean size) in rev-vdW-DF2, 0.49 (43%) in r²SCAN+rVV10, 0.33 (29%) in optB88-vdW and 0.29 (25%) in RPBE. In rev-vdW-DF2, all of them were too strong. RPBE's error is mostly that of NH₃ and two alkanes, which it binds too weakly or not at all. In rev-vdW-DF2, 7 differences between them of over 0.2 eV (0.61 on average) were 25% off, and 100% had the right sign. So rev-vdW-DF2 missed our pass mark (0.2 eV and 25%, with differences under 50% off and 85% right in sign). Trends between faces are barely tested. No measured case had a halogen, a precursor or a large ligand, or was on Mo or a compound.", "In all 26 whole reactions that were checked against tabulated enthalpies (of metal halides, carbonyls and RuO₄), all four methods put the way from the gaseous precursor to the film too far uphill, by a mean 1.6 to 1.9 eV a molecule (47% to 57% of the mean size). Their spread doesn't show this error, and how it's shared among the steps is unknown.", "A random 75 early fragments were searched again, about three times as hard and from another seed. In rev-vdW-DF2 that found a state over 0.1 eV lower (3% of a mean formation energy) in 6 of them, by at most 0.8 eV. The larger ones among them had had about 50 to 65 starts on PET-MAD, where later ones have 112."], "first_starts_that_became_something_else_on_PET-MAD": {"AlBr* + I*": 19, "AlI* + Br*": 6}, "formation_energy_eV": {"reaction": "Al(solid) + HBr(g) + HI(g) → AlBrI* + H2(g)", "rev-vdW-DF2": -3.57, "r²SCAN+rVV10": -3.69, "optB88-vdW": -3.71, "RPBE": -2.94, "range": "0.77 eV, 22% of their mean size (0.14 eV without RPBE)", "signs": "agree"}, "in_rev-vdW-DF2": {"bonded": "Al to 4 Al and 1 Zr; Br to 1 Al; I to 1 Al", "bonds_to_the_slab_Å": {"Al1–Zr(s)": [2.7], "Al1–Al(s)": [2.94, 2.94, 2.95, 2.96], "Br2–Al(s)": [2.79], "I3–Al(s)": [2.98]}, "own_bonds_Å": {"Al1–Br2": 2.41, "Al1–I3": 2.65}, "bader_charge_e": -0.71, "bader_charges_e": {"Al1": 0.79, "Br2": -0.8, "I3": -0.7}, "work_function_eV": {"clean": 4.21, "with_it": 4.39}, "d_band_centre_of_the_bonded_atoms_when_clean_eV": 1.24, "largest_move_of_a_slab_atom_Å": 0.12, "wavenumbers_cm-1": "26 33 35 68 72 110 125 297 337", "structure_Å": "Al1 0.00 0.00 1.20; Br2 -2.02 0.15 2.51; I3 2.04 0.05 2.89; Zr(s) 0.14 -0.11 -1.49; Al(s) 2.65 -0.59 0.05; Al(s) 0.64 -2.62 0.03; Al(s) -2.53 0.42 -0.22; Al(s) -0.43 2.51 -0.31"}, "run_times": ["a search for a fragment's poses with the learned potential PET-MAD (87 atoms): 420 s on 16 vCPUs (AMD EPYC).", "relaxations with a learned potential, and not DFT (87 atoms): 23 s on one shared H100.", "rev-vdW-DF2 relaxation of a slab, 3 runs (84 to 87 atoms): 34 to 354 s each on 16 vCPUs (AMD EPYC, Intel Xeon).", "rev-vdW-DF2 single point on a slab, with a search for lower electronic states, 3 runs (84 to 87 atoms): 63 to 272 s each on 16 vCPUs (AMD EPYC, Intel Xeon).", "r²SCAN+rVV10 single point on a slab, with a search for lower electronic states, 2 runs (84 to 87 atoms): 99 to 110 s each on 16 vCPUs (AMD EPYC).", "optB88-vdW single point on a slab, with a search for lower electronic states, 2 runs (84 to 87 atoms): 42 to 56 s each on 16 vCPUs (AMD EPYC).", "RPBE single point on a slab, with a search for lower electronic states, 2 runs (84 to 87 atoms): 27 to 31 s each on 16 vCPUs (AMD EPYC).", "rev-vdW-DF2 force constants of an adsorbate by finite differences in the DFT code (87 atoms): 136 s on 16 vCPUs (AMD EPYC)."]}